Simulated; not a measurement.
{"formula": "Cu2CrS4", "space_group": "I-42m", "property": "lattice thermal conductivity", "of": {"temperature_K": 600}, "method": {"name": "the phonons' Boltzmann equation with three-phonon, four-phonon and isotope scattering, and wave-like tunnelling between branches, on forces from r²SCAN+rVV10", "program": "The DFT code, phono3py 4.13 and FourPhonon 1.3, with our own scripts for the force constants", "known_error": "In our test of r²SCAN+rVV10 near 300 K on 14 crystals of layers or chains, and none of molecules, it was typically a factor of 1.4 from the measured value, and mostly too high."}, "notes": ["The crystal is taken as perfectly ordered, and any mixing of its elements on one kind of site, as in a solid solution, would usually lower the conductivity, and greatly if their masses differ widely.", "The conductivity is a mean over directions, for the perfect lattice as it is at 0 K, whether or not that survives to this temperature.", "The force constants were fitted to the forces in 148 randomly displaced supercells, with Born charges found by perturbation theory with r²SCAN.", "Across weak bonds the value is the least sure: in three layered crystals, other random supercells moved it by 11 to 24%, and the ratio of the best direction to the worst by up to 37%.", "The strongest bonds set the cubic forces' share, which says little of a loosely held atom.", "The carriers' medians are weighted by the heat that each mode carries, and that of the free path needn't be the product of the other two. These medians follow whichever modes still carry the heat, so more scattering can raise them.", "The carriers' speed along a direction is only its part that way, and the figures that name no direction are of the mean.", "Branches are counted from the lowest at each wavevector.", "The phonons' mesh has 1,694 wavevectors, and a listed mode's share of the heat is that of all its equivalent wavevectors together. The modes nearest Γ also stand for the longer waves that the mesh misses, so their shares, and those of the lowest frequencies, depend on the mesh. The four-phonon rates are sampled at random, so the lifetime and share of a mode that is scattered mostly that way can be far off.", "Tunnelling between branches is in the conductivity, and is left out of the shares of the heat and of the medians.", "Wavevectors q are in the reciprocal axes of the conventional cell.", "The remaining notes are on the crystal's structure and ground state.", "r²SCAN+rVV10 puts Cu's and Ag's filled d levels too high, so such a compound's gap is typically 0.6 to 1.1 eV too narrow, and can close."], "values": {"conductivity_W_per_m_K": 3.9, "conductivity_by_axis_W_per_m_K": {"a": 5.3, "b": 5.3, "c": 0.99}, "isotopically_pure_conductivity_W_per_m_K": 3.9, "conductivity_in_100_nm_grains_W_per_m_K": 2.9, "conductivity_by_axis_within_one_100_nm_grain_W_per_m_K": {"a": 4.0, "b": 4.0, "c": 0.64}, "frequency_below_which_heat_is_carried_in_100_nm_grains_cm-1": {"50%": 67, "90%": 154}, "percent_of_heat_by_the_lowest_three_branches_in_100_nm_grains": 60, "lattice_thermal_diffusivity_mm2_per_s": 1.9, "isochoric_heat_capacity_MJ_per_m3_K": 2.06, "heat_carriers": {"median_free_path_nm": 18, "median_speed_km_per_s": 2.8, "median_lifetime_ps": 6.2, "percent_of_heat_capacity_that_carries_half_the_heat": 1.8}, "heat_carriers_along_the_best_direction": {"median_speed_km_per_s": 2.4, "median_lifetime_ps": 5.6, "percent_of_heat_capacity_that_carries_half_the_heat": 1.2}, "heat_carriers_along_the_worst_direction": {"median_speed_km_per_s": 1.4, "median_lifetime_ps": 19, "percent_of_heat_capacity_that_carries_half_the_heat": 0.18}, "frequency_below_which_heat_is_carried_cm-1": {"50%": 53, "90%": 138}, "percent_of_heat_by_frequency_cm-1": {"0 to 20": 11, "20 to 40": 22, "40 to 60": 21, "60 to 80": 13, "80 to 100": 8, "100 to 120": 7, "120 to 140": 8, "140 to 160": 5, "over 160": 5}, "percent_of_heat_by_branch": {"1": 13, "2": 27, "3": 28, "4": 6, "5": 6, "6": 14, "7 to 21": 5}, "modes_that_carry_the_most_heat": [{"branch": 2, "at": "q = (1/11, 0, 0)", "equivalent_wavevectors": 4, "frequency_cm-1": 14, "speed_km_per_s": 2.4, "lifetime_ps": 200, "percent_of_heat": 4.6}, {"branch": 3, "at": "q = (1/11, 0, 1/7)", "equivalent_wavevectors": 8, "frequency_cm-1": 34, "speed_km_per_s": 5.2, "lifetime_ps": 28, "percent_of_heat": 4.6}, {"branch": 3, "at": "q = (1/11, 0, 0)", "equivalent_wavevectors": 4, "frequency_cm-1": 33, "speed_km_per_s": 5.4, "lifetime_ps": 30, "percent_of_heat": 3.5}, {"branch": 3, "at": "q = (1/11, 1/11, 1/7)", "equivalent_wavevectors": 8, "frequency_cm-1": 42, "speed_km_per_s": 4.6, "lifetime_ps": 19, "percent_of_heat": 2.2}, {"branch": 3, "at": "q = (1/11, 1/11, 0)", "equivalent_wavevectors": 4, "frequency_cm-1": 41, "speed_km_per_s": 4.8, "lifetime_ps": 24, "percent_of_heat": 1.7}, {"branch": 2, "at": "q = (1/11, 1/11, 1/7)", "equivalent_wavevectors": 8, "frequency_cm-1": 30, "speed_km_per_s": 3.3, "lifetime_ps": 27, "percent_of_heat": 1.6}, {"branch": 2, "at": "q = (1/11, 0, 1/7)", "equivalent_wavevectors": 8, "frequency_cm-1": 17, "speed_km_per_s": 2.2, "lifetime_ps": 51, "percent_of_heat": 1.6}, {"branch": 3, "at": "q = (0, 0, 1/7)", "equivalent_wavevectors": 2, "frequency_cm-1": 14, "speed_km_per_s": 2.9, "lifetime_ps": 100, "percent_of_heat": 1.3}], "heat_capacity_weighted_anharmonic_linewidth_percent_of_frequency": 3.3, "that_linewidth_without_four_phonon_scattering_percent": 2.0, "cubic_forces_at_classical_thermal_displacements_percent_of_harmonic": 25, "four_phonon_percent_of_heat_carrying_phonons_scattering": 16, "tunnelling_percent_of_conductivity": 5}, "structure": {"cell": {"a": 5.217, "c": 9.947}, "sites": [["Cu", "4c", 0, 0.5, 0], ["Cr", "2a", 0, 0, 0], ["S", "8i", 0.2299, 0.2299, 0.1286]], "relaxed_in": "r²SCAN+rVV10", "starting_structure": "a guess, made by putting other elements into another crystal's structure, and relaxing or resizing it with learned potentials"}, "ground_state": {"method": "r²SCAN+rVV10", "program": "dft", "energy_above_hull_meV_per_atom": 146, "magnetic_order": "none"}, "notes_on_the_results": {"notes": ["The conductivity would be 22% higher without four-phonon scattering, and 4% lower in the relaxation-time approximation.", "Our own correction for the longest sound waves, which phono3py's mesh samples poorly, gives 9% of the conductivity.", "The grains' walls are taken to scatter every phonon. The conductivity in grains includes 0.17 W/(m K) of tunnelling, which was calculated again with the walls' scattering added to the modes' widths. The values by axis within one grain include tunnelling.", "Tunnelling isn't calculated again for the mean values without four-phonon scattering and with one isotope of each element, but is held at 0.18 W/(m K).", "By the fitted force constants, the lowest optical mode at Γ is 98 cm⁻¹, with 79% of its kinetic energy on Cu and 21% on S; and the lowest mode of the waves that double the cell, at the zone-boundary point q = (0, 0, 1), is 40 cm⁻¹, moving the atoms mostly perpendicular to c, with 45% of its kinetic energy on Cu, 39% on S and 16% on Cr. A mode can be low because its atoms are heavy, so these shares needn't show which atom is held most loosely.", "A separate calculation of its harmonic spectrum, by frozen waves, found no imaginary mode at its own wavevectors."]}, "run_times": {"this_property": ["Drawing of randomly displaced supercells: 1 s on 4 vCPUs (AMD EPYC).", "r²SCAN+rVV10 single point, 152 runs: from 8 s (21 atoms, 48 k-points) to 35 s (35 atoms, 72 k-points) on 16 vCPUs (AMD EPYC), summing to 42 min.", "r²SCAN DFPT permittivity and Born charges with their ground state (7 atoms, 288 k-points, further k-points of its own for the field's response): 15 s on 16 vCPUs (AMD EPYC).", "phono3py and FourPhonon, phonon Boltzmann transport with three-phonon scattering and randomly sampled four-phonon processes, after a fit of force constants to given forces (7 atoms, 1,694 three-phonon q-points): 4.1 min on 16 vCPUs (AMD EPYC).", "Together these used 12 vCPU-hours."]}}